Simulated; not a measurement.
{"formula": "Ca4YMg5", "space_group": "P4/mmm", "property": "relaxed structure and formation energy", "method": {"name": "r²SCAN", "program": "dft", "known_error": "On alloys and other crystals with few anions or none in our tests, it missed measured formation enthalpies by 0.05 eV per atom and volumes by 1.5% on average. Its competing phases and elements may have used any of our builds. Put on one zero, their energies agreed within 0.13 meV per atom in nine of ten, but about one magnetic run in fifty ended in another state."}, "notes": ["A learned potential took the relaxation's first steps, and DFT finished it. No distortion of lower symmetry was looked for, except any that an order of spins or orbitals brings, so the crystal may be unstable against one.", "The hull is built from a list of measured and predicted phases of these elements, in the same method. Most of those were relaxed by a learned potential and then loosely by DFT, which in a few left the potential's cell as it was.", "In our tests the cohesive energies of 22 transition metals missed by 0.4 eV per atom on average, and a compound carries its elements' errors in proportion.", "The states at the Fermi level are averaged over about 0.1 eV.", "A label such as Ca1 counts that element's sites, in the structure's order.", "The formation energy is relative to fcc Ca, hcp Y (ferromagnetic in r²SCAN, unlike the real metal; the moments lower that metal by about 40 meV per Y atom) and hcp Mg.", "Our list of phases has no other structure of this formula, so none was compared."], "caution": "Some of these results are doubtful; see the notes after them.", "structure": {"cell": {"a": 3.908, "c": 20.017}, "sites": [["Ca", "2g", 0, 0, 0.194], ["Ca", "2g", 0, 0, 0.3982], ["Y", "1a", 0, 0, 0], ["Mg", "1d", 0.5, 0.5, 0.5], ["Mg", "2h", 0.5, 0.5, 0.0916], ["Mg", "2h", 0.5, 0.5, 0.2968]], "relaxed_in": "r²SCAN", "before_relaxation": {"source": "a calculated one from the Alexandria database", "space_group": "P4/mmm", "cell": {"a": 3.911, "c": 19.835}, "sites": [["Ca", "2g", 0, 0, 0.1941], ["Ca", "2g", 0, 0, 0.398], ["Y", "1a", 0, 0, 0], ["Mg", "1d", 0.5, 0.5, 0.5], ["Mg", "2h", 0.5, 0.5, 0.0922], ["Mg", "2h", 0.5, 0.5, 0.2964]]}}, "values": {"formation_energy_eV_per_atom": -0.084, "energy_above_hull_meV_per_atom": 17, "cohesive_energy_eV_per_atom": 2.19, "band_gap_eV": 0.0, "states_at_fermi_level_per_eV_per_atom": 0.75, "unenhanced_sommerfeld_coefficient_mJ_per_K2_per_mol_of_atoms": 1.78, "density_g_per_cm3": 2.01, "volume_Å3_per_atom": 30.57, "magnetic_order": "ferromagnetic", "kind_of_order_is_decided_in_this_method": false, "dimensions_of_bonding": 3, "is_polar": false, "nearest_neighbours_Å": {"Y–Mg": 3.32, "Ca–Mg": 3.43}, "neighbours": {"Ca1": "8 Mg at 3.44 Å, 1 Y at 3.88 Å and 4 Ca at 3.91 Å", "Ca2": "8 Mg at 3.43 Å and 4 Ca at 3.91 Å", "Y": "8 Mg at 3.32 Å and 2 Ca at 3.88 Å", "Mg1": "8 Ca at 3.43 Å", "Mg2": "4 Y at 3.32 Å, 4 Ca at 3.44 Å and 1 Mg at 3.67 Å", "Mg3": "8 Ca (4 at 3.43 and 4 at 3.44 Å)"}, "shortest_distances_of_other_pairs_Å": {"Y–Y": 3.91}, "lowest_mixture_of_other_formulas": [{"formula": "CaMg2", "space_group": "P6_3/mmc", "share_of_atoms": 0.6, "formation_energy_eV_per_atom": -0.131, "structure_is_from": "the Materials Project"}, {"formula": "YMg", "space_group": "Pm-3m", "share_of_atoms": 0.2, "formation_energy_eV_per_atom": -0.112, "structure_is_from": "the Materials Project"}, {"formula": "Ca", "share_of_atoms": 0.2}], "energy_above_that_mixture_meV_per_atom": 17}, "notes_on_the_results": {"notes": ["The relaxed crystal is itself among the listed phases, one from Alexandria.", "The magnetic order is undecided, since the lowest states are too close to rank with confidence. DFT often gives a metal weak moments that the real one lacks, so this one's may not be real."]}, "run_times": {"relaxation_and_ground_state": ["The learned potential PET-MAD, first guess at the structure, which DFT may not use (10 atoms): 8 s on 4 vCPUs (AMD EPYC).", "r²SCAN single point, 7 runs (10 atoms): from 13 s (144 k-points, light settings) to 29 s (196 k-points, spin-polarised, light settings) on 4 vCPUs (AMD EPYC), summing to 2.5 min.", "r²SCAN single point, 8 runs (spin-polarised): from 8 s (20 atoms, 72 k-points, light settings) to 38 s (40 atoms, 64 k-points, light settings) on 16 vCPUs (AMD EPYC), summing to 2.4 min.", "r²SCAN relaxation (10 atoms, 128 k-points, spin-polarised, 4 steps): 14 s on 16 vCPUs (AMD EPYC).", "r²SCAN single point with band energies (10 atoms, 324 k-points, bands at 96 k-points, spin-polarised): 21 s on 16 vCPUs (AMD EPYC).", "Together these used 58 vCPU-minutes."]}}